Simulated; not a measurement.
{"formula": "Rb2CdI2Cl2", "space_group": "Ama2", "property": "Bader charges", "method": {"name": "r²SCAN+rVV10, with Bader's analysis of the density", "program": "our DFT code", "known_error": "In our tests on over 100 crystals, our DFT code's and VASP's mean charges of an element differed by 0.01 e in the median, and by about 0.3 e at most, in perchlorates, where our DFT code's match a calculation with all the electrons."}, "notes": ["A Bader charge is not an oxidation state: in a salt it's usually smaller, and in an alloy it also counts how the atoms share the space.", "Our own script averages the atoms' charges, and gives any maximum of the density on a bond between two like atoms of a non-metal or metalloid to those atoms.", "The values leave out spin–orbit coupling.", "The remaining notes are on the crystal's structure and ground state.", "The gap of a halide in r²SCAN+rVV10 is typically 25 to 35% too narrow, by our tests.", "With spin–orbit coupling a gap in r²SCAN+rVV10 is usually too narrow, so it needn't be nearer the real one than the gap without."], "caution": "The crystal's structure or ground state is in some doubt; see the notes after the results.", "structure": {"cell": {"a": 11.286, "b": 11.296, "c": 8.233}, "sites": [["Rb", "4a", 0, 0, 0], ["Rb", "4b", 0.25, 0.1681, 0.4522], ["Cd", "4b", 0.25, 0.2828, 0.9405], ["I", "8c", 0.0508, 0.305, 0.1378], ["Cl", "4b", 0.25, 0.0804, 0.8229], ["Cl", "4b", 0.25, 0.4276, 0.7122]], "relaxed_in": "r²SCAN+rVV10", "starting_structure": "a calculated one, made by putting other elements into a structure from the Materials Project or the Crystallography Open Database and relaxing it with the learned potential PET-OMat"}, "values": {"mean_charges_e": {"Rb": 0.85, "Cd": 0.97, "I": -0.61, "Cl": -0.73}, "mean_basin_volumes_Å3": {"Rb": 29.2, "Cd": 20.8, "I": 53.2, "Cl": 35.1}}, "ground_state": {"method": "r²SCAN+rVV10", "program": "our DFT code", "energy_above_hull_meV_per_atom": 33, "magnetic_order": "none"}, "notes_on_the_results": {"notes": ["The basins leave out 2% of the cell, where the density is under 0.001 electrons per bohr³.", "The remaining notes are on the crystal's structure and ground state.", "The crystal lies 33 meV per atom above another structure of this formula, one from Alexandria in space group I4/mmm."]}, "run_times": {"this_property": ["Our DFT code, r²SCAN+rVV10 single point with Bader charges (14 atoms, 96 k-points): 18 s on 16 vCPUs (AMD EPYC)."]}}